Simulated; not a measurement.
{"formula": "Na2CuCrF7", "space_group": "Pnma", "property": "relaxed structure and formation energy", "method": {"name": "r²SCAN+U (U = 1 eV on Cr)", "program": "dft", "known_error": "On oxides and halides with a U in our tests, it missed measured formation enthalpies by 0.03 eV per atom and volumes by 1% on average. Its competing phases and elements may have used any of our builds. Put on one zero, their energies agreed within 0.13 meV per atom in nine of ten, but about one magnetic run in fifty ended in another state."}, "notes": ["A learned potential took the relaxation's first steps, and DFT finished it. No distortion of lower symmetry was looked for, except any that an order of spins or orbitals brings, so the crystal may be unstable against one.", "The hull is built from a list of measured and predicted phases of these elements, in the same method. Most of those were relaxed by a learned potential and then loosely by DFT, which in a few left the potential's cell as it was.", "The energies of the metals with a U, and of O₂, F₂ and Cl₂, each have a shift that is fitted to measured formation enthalpies.", "In our tests on fluorides of Cr and Co, the method favoured the metal's higher valence by about 0.2 eV per metal atom, which bears on the energy above the hull.", "A label such as Na1 counts that element's sites, in the structure's order.", "The formation energy is relative to bcc Na, fcc Cu, Cr's fitted energy and F₂'s fitted energy.", "Our list of phases has no other structure of this formula, so none was compared.", "Its gap is called direct or indirect in the zone of the magnetic cell, which is twice as large as the crystal's primitive cell and folds its bands.", "r²SCAN+U can choose the wrong magnetic order, or give one to a crystal that really has none."], "caution": "Some of these results are doubtful; see the notes after them.", "values": {"formation_energy_eV_per_atom": -2.735, "energy_above_hull_meV_per_atom": 8, "band_gap_eV": 1.17, "gap_is_direct": true, "least_direct_gap_eV": 1.17, "density_g_per_cm3": 3.58, "volume_Å3_per_atom": 12.42, "magnetic_order": "antiferromagnetic", "kind_of_order_is_decided_in_this_method": true, "net_moment_μB_per_formula_unit": 0.0, "dimensions_of_bonding": 3, "is_polar": false, "nearest_neighbours_Å": {"Cr–F": 1.9, "Cu–F": 1.9, "Na–F": 2.22}, "neighbours": {"Na1": "8 F (6 at 2.38 to 2.54 and 2 at 3.06 Å) [2 more F at 3.53 Å]", "Na2": "8 F at 2.22 to 2.96 Å [distorted NaF₈ hexagonal bipyramid]", "Cu": "6 F (2 at 1.90, 2 at 1.91 and 2 at 2.19 Å) [CuF₆ octahedron, uneven bonds, angles 82 to 98°]", "Cr": "6 F at 1.90 to 1.94 Å [CrF₆ octahedron, angles 83 to 97°]", "F1": "2 Cu at 1.90 Å (136° apart) and 2 Na at 2.72 and 2.96 Å", "F2": "1 Cr at 1.93 Å and 3 Na (1 at 2.22 and 2 at 2.38 Å)", "F3": "1 Cr at 1.94 Å and 3 Na (1 at 2.25 and 2 at 2.54 Å)", "F4": "1 Cr at 1.90 Å, 1 Cu at 2.19 Å and 2 Na at 2.40 and 2.50 Å", "F5": "1 Cu at 1.91 Å, 1 Cr at 1.92 Å (Cu–F–Cr 139°) and 2 Na at 2.39 and 3.06 Å"}, "shortest_distances_of_other_pairs_Å": {"Na–Cr": 3.43, "Na–Na": 3.52, "Cu–Cu": 3.52, "Na–Cu": 3.53, "Cu–Cr": 3.59}, "lowest_mixture_of_other_formulas": [{"formula": "Na3CrF6", "space_group": "P2_1/c", "share_of_atoms": 0.455, "formation_energy_eV_per_atom": -3.083, "structure_is_from": "the Materials Project"}, {"formula": "CuF2", "space_group": "P2_1/c", "share_of_atoms": 0.273, "formation_energy_eV_per_atom": -1.847, "structure_is_from": "the Materials Project"}, {"formula": "NaCrF4", "space_group": "P2_1/c", "share_of_atoms": 0.273, "formation_energy_eV_per_atom": -3.074, "structure_is_from": "the Materials Project"}], "energy_above_that_mixture_meV_per_atom": 8}, "structure": {"cell": {"a": 10.31, "b": 7.033, "c": 7.535}, "sites": [["Na", "4a", 0, 0, 0], ["Na", "4c", 0.2509, 0.25, 0.2814], ["Cu", "4b", 0, 0, 0.5], ["Cr", "4c", 0.2391, 0.25, 0.7874], ["F", "4c", 0.0035, 0.25, 0.4058], ["F", "4c", 0.1552, 0.25, 0.0167], ["F", "4c", 0.3278, 0.25, 0.5608], ["F", "8d", 0.1223, 0.0494, 0.7333], ["F", "8d", 0.1469, 0.5453, 0.3506]], "relaxed_in": "r²SCAN+U (U = 1 eV on Cr)", "before_relaxation": {"source": "a calculated one from the Materials Project", "space_group": "Pnma", "cell": {"a": 10.49, "b": 7.202, "c": 7.644}, "sites": [["Na", "4a", 0, 0, 0], ["Na", "4c", 0.247, 0.25, 0.2744], ["Cu", "4b", 0, 0, 0.5], ["Cr", "4c", 0.2418, 0.25, 0.7774], ["F", "4c", 0.0062, 0.25, 0.4057], ["F", "4c", 0.1559, 0.25, 0.007], ["F", "4c", 0.3299, 0.25, 0.5497], ["F", "8d", 0.1269, 0.0477, 0.724], ["F", "8d", 0.1414, 0.5482, 0.3406]]}}, "notes_on_the_results": {"notes": ["Through its 8 F, Na1 shares edges with 6 Na, 2 Cu and 4 Cr. Through its 8 F, Na2 shares edges with 4 Na, 4 Cu and 2 Cr, and corners with 2 Na and 2 Cr. Through its 6 F, Cu shares edges with 6 Na, and corners with 2 Cu (Cu–F–Cu 136°) and 4 Cr. Through its 6 F, Cr shares edges with 6 Na, and corners with 2 Na and 4 Cu.", "The relaxed crystal is itself among the listed phases, one from the Materials Project, and the Materials Project or the COD lists a sample in its space group.", "In its magnetic order, a distortion shifts atoms by up to 0.02 Å, which is averaged out in the structure that is given.", "Occupations of the d shells' natural orbitals, out of 1 for each spin, with U = 1 eV on Cr: Cr, majority 0.98, 0.97 × 2, 0.24 × 2 and minority 0.20 × 2, 0.09 × 2, 0.08.", "The crystal has moments on Cu, which has no U, and in our tests on such compounds the gap in r²SCAN+U was typically a third of HSE06's."]}, "run_times": {"relaxation_and_ground_state": ["The learned potential PET-OMat, first guess at the structure, which DFT may not use (44 atoms): 15 s on 4 vCPUs (AMD EPYC).", "r²SCAN+U single point, 23 runs (spin-polarised): from 13 s (44 atoms, 24 k-points, light settings) to 1.7 min (88 atoms, 36 k-points) on 16 vCPUs (AMD EPYC), summing to 13 min.", "r²SCAN+U single point (44 atoms, 24 k-points, light settings): 31 s on 4 vCPUs (AMD EPYC).", "r²SCAN+U relaxation, 4 runs (spin-polarised): from 25 s (44 atoms, 36 k-points, 2 steps) to 1.8 min (88 atoms, 16 k-points, 6 steps) on 16 vCPUs (AMD EPYC), summing to 4.1 min.", "r²SCAN+U single point with band energies, 2 runs (88 atoms, 36 k-points, spin-polarised): 3.6 min (bands at 35 k-points) and 6.9 min (bands at 57 k-points) on 16 vCPUs (AMD EPYC).", "Together these used 7.4 vCPU-hours."]}}